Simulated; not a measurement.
{"formula": "Ca3AgAl3Si2", "space_group": "P-62m", "property": "electric field gradients and quadrupole couplings", "method": {"name": "r²SCAN", "program": "dft", "known_error": "In our tests on 74 crystals, 83 quadrupole couplings of various elements lay typically 10% from the measured ones, and within 25% four times in five, though small ones can be far off."}, "notes": ["The gradients are for atoms at rest. Vzz is the tensor's principal value of largest size. A coupling is the size of eQVzz/h, for the isotope's tabulated quadrupole moment Q (Stone, IAEA, INDC(NDS)-0833, 2021)."], "caution": "Some of these results are doubtful; see the notes after them.", "values": {"sites": {"Ca": {"Vzz_1e21_V_per_m2": -0.55, "asymmetry": 0.82, "isotope": "43Ca", "quadrupole_coupling_size_MHz": 0.541, "highest_NQR_line_MHz": 0.107}, "Ag": {"Vzz_1e21_V_per_m2": null}, "Al": {"Vzz_1e21_V_per_m2": -1.22, "asymmetry": 0.17, "Vzz_axis": "along c", "isotope": "27Al", "quadrupole_coupling_size_MHz": 4.32, "highest_NQR_line_MHz": 1.29}, "Si": {"Vzz_1e21_V_per_m2": -4.55, "asymmetry": 0.0}}}, "structure": {"cell": {"a": 6.936, "c": 4.45}, "sites": [["Ca", "3f", 0.4284, 0, 0], ["Ag", "1a", 0, 0, 0], ["Al", "3g", 0.7572, 0, 0.5], ["Si", "2d", "1/3", "2/3", 0.5]], "relaxed_in": "r²SCAN", "starting_structure": "a calculated one from the Alexandria database"}, "ground_state": {"method": "r²SCAN", "program": "dft", "energy_above_hull_meV_per_atom": 0, "magnetic_order": "none"}, "notes_on_the_results": {"notes": ["In 10²¹ V/m², Vzz comes out as −0.31 (asymmetry 0.00) at Ag. That isn't given as a value, since it changes much with the k-points.", "By Löwdin's projections, Al's p orbital along the axis of Vzz holds 0.95 electrons, and the two across it 0.70 each on average. These counts move charge from anions to cations, so they compare only between sites with like neighbours, and to about 0.03 electron. In our tests such counts followed large changes of a gradient, but not always those of about 10%.", "At Ca and Si, a coarser mesh of k-points may change the gradient by up to a quarter, or by 0.04 × 10²¹ V/m² where it is small.", "Where the asymmetry is near 1, Vzz's sign and axis say little."]}, "run_times": {"this_property": ["r²SCAN single point with electric field gradients (9 atoms, 2,592 k-points): 14 s on 16 vCPUs (AMD EPYC).", "r²SCAN single point with electric field gradients (9 atoms, 1,134 k-points): 23 s on 4 vCPUs (AMD EPYC).", "r²SCAN single point (9 atoms, 539 k-points): 16 s on 4 vCPUs (AMD EPYC).", "Together these used 6.3 vCPU-minutes."]}}